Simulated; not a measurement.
{"formula": "GaGeAsSe", "space_group": "P3m1", "property": "electric field gradients and quadrupole couplings", "method": {"name": "r²SCAN+rVV10", "program": "dft", "known_error": "In our tests on 74 crystals, 83 quadrupole couplings of various elements lay typically 10% from the measured ones, and within 25% four times in five, though small ones can be far off."}, "notes": ["The gradients are for atoms at rest. Vzz is the tensor's principal value of largest size. A coupling is the size of eQVzz/h, for the isotope's tabulated quadrupole moment Q (Stone, IAEA, INDC(NDS)-0833, 2021)."], "caution": "The crystal's structure or ground state is in some doubt; see the notes after the results.", "values": {"sites": {"Ga": {"Vzz_1e21_V_per_m2": -7.03, "asymmetry": 0.0, "isotope": "69Ga", "quadrupole_coupling_size_MHz": 29.1, "highest_NQR_line_MHz": 14.5}, "Ge": {"Vzz_1e21_V_per_m2": -4.66, "asymmetry": 0.0, "isotope": "73Ge", "quadrupole_coupling_size_MHz": 22.1, "highest_NQR_line_MHz": 3.68}, "As": {"Vzz_1e21_V_per_m2": -11.0, "asymmetry": 0.0, "Vzz_axis": "along c", "isotope": "75As", "quadrupole_coupling_size_MHz": 82.7, "highest_NQR_line_MHz": 41.3}, "Se": {"Vzz_1e21_V_per_m2": -11.9, "asymmetry": 0.0}}}, "structure": {"cell": {"a": 3.777, "c": 7.911}, "sites": [["Ga", "1a", 0, 0, 0], ["Ge", "1a", 0, 0, 0.3064], ["As", "1b", "1/3", "2/3", 0.4479], ["Se", "1c", "2/3", "1/3", 0.857]], "relaxed_in": "r²SCAN+rVV10", "starting_structure": "a calculated one from the Alexandria database"}, "ground_state": {"method": "r²SCAN+rVV10", "program": "dft", "energy_above_hull_meV_per_atom": 29, "magnetic_order": "none"}, "notes_on_the_results": {"notes": ["By Löwdin's projections, As's p orbital along the axis of Vzz holds 1.32 electrons, and the two across it 1.03 each on average. These counts move charge from anions to cations, so they compare only between sites with like neighbours, and to about 0.03 electron. In our tests such counts followed large changes of a gradient, but not always those of about 10%.", "The remaining notes are on the crystal's structure and ground state.", "At its size, the gap in r²SCAN+rVV10 is typically 20 to 40% too narrow, by our tests, and can be under half the real one."]}, "run_times": {"this_property": ["r²SCAN+rVV10 single point with electric field gradients (4 atoms, 450 k-points): 11 s on 4 vCPUs (AMD EPYC).", "r²SCAN+rVV10 single point (4 atoms, 450 k-points): 14 s on 4 vCPUs (AMD EPYC).", "Together these used 1.7 vCPU-minutes."]}}